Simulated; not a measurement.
{"formula": "ZrTiCr4", "space_group": "P-3m1", "property": "electric field gradients and quadrupole couplings", "method": {"name": "r²SCAN", "program": "dft", "known_error": "In our tests on 74 crystals, none a known magnet or with a U, 83 quadrupole couplings lay typically 10% from the measured ones, but small ones can be far off, and in four salts with nearly degenerate d orbitals Fe's Mössbauer splittings were mostly 1.6 to 3 times too large."}, "notes": ["The gradients are for atoms at rest. Vzz is the tensor's principal value of largest size. A coupling is the size of eQVzz/h, for the isotope's tabulated quadrupole moment Q (Stone, IAEA, INDC(NDS)-0833, 2021). A site's number counts its element's sites in the structure's order.", "The remaining notes are on the crystal's structure and ground state.", "r²SCAN puts the magnetic metals Cr, Fe and Co too low in energy beside many of their compounds, so one that has been made can seem unstable, most of all where that element is among its competing phases.", "r²SCAN can give a metal moments that are too large, or that the real one lacks, and can choose the wrong order."], "caution": "Some of these results are doubtful; see the notes after them.", "structure": {"cell": {"a": 5.006, "c": 7.984}, "sites": [["Zr", "2d", "1/3", "2/3", 0.0658], ["Ti", "2d", "1/3", "2/3", 0.4436], ["Cr", "1a", 0, 0, 0], ["Cr", "1b", 0, 0, 0.5], ["Cr", "6i", 0.1699, 0.8301, 0.7383]], "relaxed_in": "r²SCAN", "starting_structure": "a calculated one from the Materials Project"}, "values": {"sites": {"Zr": {"Vzz_1e21_V_per_m2": 0.64, "asymmetry": 0.58, "isotope": "91Zr", "quadrupole_coupling_size_MHz": 2.73, "highest_NQR_line_MHz": 0.775}, "Ti": {"Vzz_1e21_V_per_m2": 0.25, "asymmetry": 0.41, "Vzz_axis": "along c (towards a neighbouring Zr)", "isotope": "49Ti", "quadrupole_coupling_size_MHz": 1.51, "highest_NQR_line_MHz": 0.317}, "Cr1": {"Vzz_1e21_V_per_m2": -1.75, "asymmetry": 0.08, "isotope": "53Cr", "quadrupole_coupling_size_MHz": 6.36, "highest_NQR_line_MHz": 3.18}, "Cr2": {"Vzz_1e21_V_per_m2": -0.58, "asymmetry": 0.25, "isotope": "53Cr", "quadrupole_coupling_size_MHz": 2.09, "highest_NQR_line_MHz": 1.06}, "Cr3": {"Vzz_1e21_V_per_m2": -1.38, "asymmetry": 0.81, "isotope": "53Cr", "quadrupole_coupling_size_MHz": 5.0, "highest_NQR_line_MHz": 2.76}}}, "ground_state": {"method": "r²SCAN", "program": "dft", "energy_above_hull_meV_per_atom": 153, "magnetic_order": "antiferromagnetic"}, "notes_on_the_results": {"notes": ["At Zr, Cr1, Cr2 and Cr3, a coarser mesh of k-points may change the gradient by up to a quarter, or by 0.04 × 10²¹ V/m² where it is small.", "The gradients are those of the magnetic state, whose order, uneven filling of the orbitals or slight distortion can give a site a gradient or an asymmetry that the structure's symmetry forbids. Where it makes a site's atoms differ, the largest is given. Vzz runs from −1.38 to +1.25 at Cr3. An NQR line leaves out the hyperfine field of that order, which would split it.", "Where the asymmetry is near 1, Vzz's sign and axis say little.", "The remaining notes are on the crystal's structure and ground state.", "Another structure of this formula, one from the Materials Project in space group F-43m, lies 11 meV per atom below the crystal.", "In its magnetic order, a distortion strains the crystal by up to 0.6%, which is averaged out in the structure that is given."]}, "run_times": {"this_property": ["r²SCAN single point with electric field gradients, 2 runs (24 atoms, spin-polarised): 2.5 min (240 k-points) and 4.8 min (540 k-points) on 16 vCPUs (Intel Xeon)."]}}